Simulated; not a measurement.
{"formula": "KMgP3O9", "space_group": "P-6c2", "property": "elastic stiffness", "method": {"name": "r²SCAN, from the stresses under strains of about 1% with the atoms relaxed, at 0 K", "program": "dft", "known_error": "In our tests of r²SCAN on semiconductors and insulators without moments, the bulk modulus was typically 6% from the measured one (167 crystals), and the shear modulus 4%, mostly too high (57)."}, "notes": ["The constants are the independent ones, in Voigt's notation, with x along a and y in the plane of a and b.", "The first three moduli are a polycrystal's, as Hill's means of Reuss's and Voigt's bounds, and they give the sound speeds and the Debye temperature. The hydrostatic bulk modulus is a single crystal's, in the limit of zero pressure. The minimum conductivity is Cahill's estimate of what vibrations alone would carry in the same solid fully disordered, at high temperature, and isn't the crystal's.", "An elastically stable crystal can still have unstable vibrations.", "The remaining notes are on the crystal's structure and ground state.", "A real form can lie above another if it is made at high pressure or temperature. DFT can also misrank two forms, as r²SCAN puts rutile above anatase, and hcp Co above bcc.", "The gap in r²SCAN is typically 20 to 30% too narrow, by our tests."], "structure": {"cell": {"a": 6.623, "c": 9.822}, "sites": [["K", "2a", 0, 0, 0], ["Mg", "2c", "1/3", "2/3", 0], ["P", "6k", 0.4416, 0.049, 0.25], ["O", "6k", 0.4275, 0.2839, 0.25], ["O", "12l", 0.0741, 0.4115, 0.12]], "relaxed_in": "r²SCAN", "starting_structure": "a measured one from the Crystallography Open Database"}, "values": {"bulk_modulus_GPa": 63.7, "shear_modulus_GPa": 39.7, "young_modulus_GPa": 98.6, "poisson_ratio": 0.24, "elastically_stable": true, "elastic_constants_GPa": {"C11": 121, "C12": 30.0, "C13": 38.4, "C33": 117, "C44": 34.9}, "density_g_per_cm3": 2.67, "hydrostatic_bulk_modulus_GPa": 63.7, "bulk_modulus_bounds_GPa": [63.7, 63.7], "shear_modulus_bounds_GPa": [39.4, 40.0], "universal_anisotropy_index": 0.08, "bulk_over_shear_modulus": 1.61, "young_moduli_along_x_y_z_GPa": [106, 106, 97.8], "linear_compressibilities_along_x_y_z_per_TPa": [5.33, 5.33, 5.04], "longitudinal_sound_speed_km_per_s": 6.61, "transverse_sound_speed_km_per_s": 3.85, "mean_sound_speed_km_per_s": 4.27, "debye_temperature_K": 537, "minimum_lattice_thermal_conductivity_W_per_m_K": 1.4}, "ground_state": {"method": "r²SCAN", "program": "dft", "energy_above_hull_meV_per_atom": 6, "magnetic_order": "none"}, "notes_on_the_results": {"notes": ["The remaining notes are on the crystal's structure and ground state.", "The crystal lies 6 meV per atom above another structure of this formula, one from our own calculations in space group R3."]}, "run_times": {"this_property": ["r²SCAN relaxation in a fixed cell for the elastic constants, 5 runs (28 atoms, 75 k-points): from 13 s (3 steps) to 51 s (6 steps) on 16 vCPUs (AMD EPYC), summing to 2.5 min."]}}